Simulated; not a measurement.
{"formula": "LaScO3", "space_group": "Pnma", "property": "relaxed structure and ground state", "method": {"name": "vdW-DF3-opt2", "program": "VASP 6.6.1", "in_general": "The crystal is relaxed with density functional theory in VASP, a plane-wave PAW code, using vdW-DF3-opt2, a nonlocal van der Waals functional, with spin. DFT starts from a learned potential's guess (PET-MAD or PET-OMat) where that lies near the starting structure, and from the starting structure too where the guess goes far. A few collinear magnetic orders are tried wherever a moment survives, and the relaxation keeps the starting symmetry unless such an order lowers it. All this is at 0 K, for perfectly ordered crystals, without zero-point energy, spin–orbit coupling or a Hubbard U. VASP gives the energies, forces and stresses, and our own optimiser moves the atoms and the cell, with the stress corrected for the finite cutoff."}, "structure": {"cell": {"a": 5.786, "b": 8.071, "c": 5.665}, "sites": [["La", "4c", 0.0453, 0.25, 0.4891], ["Sc", "4a", 0, 0, 0], ["O", "4c", 0.4675, 0.25, 0.5984], ["O", "8d", 0.2034, 0.5522, 0.7034]], "relaxed_in": "vdW-DF3-opt2", "starting_structure": "a measured one from the Crystallography Open Database", "before_relaxation": {"space_group": "Pnma", "cell": {"a": 5.791, "b": 8.095, "c": 5.68}, "sites": [["La", "4c", 0.0428, 0.25, 0.49], ["Sc", "4a", 0, 0, 0], ["O", "4c", 0.4723, 0.25, 0.5968], ["O", "8d", 0.2042, 0.5521, 0.7073]]}}, "values": {"volume_Å3_per_atom": 13.23, "density_g_per_cm3": 5.82, "formation_energy_eV_per_atom": -3.775, "band_gap_eV": 3.92, "least_direct_gap_eV": 3.92, "magnetic_order": "none"}, "measured": ["Measured at an unlisted temperature: a = 5.791 Å, b = 8.095 Å and c = 5.680 Å (Liferovich and Mitchell, Journal of Solid State Chemistry 177, 2188, 2004; COD 1532823). The relaxed volume is 0.7% smaller. In the measured cell, the relaxed fractional coordinates put every atom within 0.03 Å of its measured place."], "notes_on_the_results": {"notes": ["Relaxed LaScO₃: space group Pnma, 20 atoms in the primitive cell, 13.23 Å³ per atom, 5.82 g/cm³", "Neighbours: La has 8 O at 2.38 to 2.87 Å [2 more O at 3.36 to 3.40 Å]. Sc has 6 O (2 at 2.09, 2 at 2.10 and 2 at 2.11 Å) [ScO₆ octahedron]. O1 has 2 Sc at 2.10 Å (147° apart) and 2 La at 2.38 and 2.52 Å. O2 has 2 Sc at 2.09 and 2.11 Å (149° apart) and 3 La (1 at 2.41, 1 at 2.70 and 1 at 2.87 Å). The shortest La–Sc distance is 3.32 Å and La–La 3.96 Å.", "Formation energy: −3.775 eV per atom, from double hcp La (space group P6_3/mmc), hcp Sc (space group P6_3/mmc) and O₂ molecules.", "Magnetism: no moments survive from a start with parallel spins.", "Band gap (vdW-DF3-opt2): 3.92 eV, direct, at Γ."]}, "run_times": {"this_calculation": ["VASP, vdW-DF3-opt2 single point, 2 runs (20 atoms): 2.4 min (24 k-points, spin-polarised, light settings) and 3.4 min (90 k-points) on 32 vCPUs (AMD EPYC).", "The learned potential PET-OMat, finite-difference Hessian to precondition DFT's relaxation (20 atoms): 13 s on 4 vCPUs (AMD EPYC).", "VASP, vdW-DF3-opt2 relaxation (20 atoms, 24 k-points, 3 steps): 3.8 min on 32 vCPUs (Intel Xeon).", "VASP, vdW-DF3-opt2 single point with band energies (20 atoms, 36 k-points, bands at 106 k-points): 10 min on 32 vCPUs (AMD EPYC).", "Together these used 11 vCPU-hours."]}}